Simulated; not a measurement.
{"material": "Fm-3m Ir(111) on Pm-3m PrB₆(111)", "family": "joints between two conductors", "design": {"substrate": "PrB6", "film": "Ir", "fit": 1}, "method": "One abrupt interface between two stoichiometric slabs in vacuum, at 0 K, with the film strained to the substrate. Indices are on the axes of each space group's standard setting. Each crystal was relaxed beforehand in r²SCAN+rVV10 in VASP. The learned potential PET-MAD ranked its faces and endings, and with D3 chose the arrangement, and but for magnetic metals and some other magnets set the film's thinning and inner displacements and each slab's far face, which DFT holds as they are. r²SCAN+rVV10 in our DFT code (PAW, 480 eV, dipole correction) relaxed up to 6 Å on each side of the interface, and the same atoms of each slab alone, for up to three pairs of endings. The values are those of the pair with the highest work of separation less the cost of its two cuts, which is the potential's less what the bare slabs gain in DFT.", "check_against_measurements": {"summary": "The works were compared with published values for 30 pairs. The 6 pairs of solid elements, whose values rest on estimated surface energies, were 0.27 J/m² off (root mean square), but the 24 of a metal on a carbide, nitride or boride, mostly measured as liquid drops and then raised by 28% (the median by which the solid metals' calculated surface energies exceed their liquids' measured surface tensions), were 1.3 J/m² too high on average, and their differences hardly beat predicting none (1.15 against 1.26 J/m²). The work functions of 41 faces, nearly all of elements, were 0.31 eV off, and 0.11 eV too low on average. Works between other compounds, and the distance, are unchecked. About a fifth of the library was added after this comparison: most of its magnets, ordered alloys and semimetals, every crystal of over 24 atoms, and those with Pr, Nd or a noble gas.", "properties": {"work of separation": {"bar": "missed, with an error in a change of 1.18 J/m², against a bar of 0.45 and 1.44 for predicting no change", "least_change_taken_as_resolved": "1.45 J/m²"}, "contact potential": {"bar": "missed, with an error in a change of 0.41 eV, against a bar of 0.30 and 0.82 for predicting no change", "least_change_taken_as_resolved": "0.45 eV"}}}, "warnings": ["The 4f electrons of Pr are held in the core, as for a trivalent atom, by pslibrary's PAW files with an added f projector that was set by agreement with VASP.", "Nothing tests how far the two crystals would react in time, or whether this interface could be grown. Other faces, endings or oxygen contents can give very different values."], "substrate": {"formula": "PrB6", "space_group": "Pm-3m", "lattice_lengths_A": [4.135, 4.135, 4.135], "face": "(111)", "cells_in_the_ending": 1, "outer_planes_before_relaxing": "B₃, Pr at 0.5 Å, B₃ at 1.0 Å, B₃ at 2.4 Å", "on_the_relaxed_bare_face": "each element's outermost atom lies at a depth of 0.0 Å for B and 0.5 Å for Pr", "bare_work_function_eV": 4.06}, "film": {"formula": "Ir", "space_group": "Fm-3m", "lattice_lengths_A": [3.833, 3.833, 3.833], "face": "(111)", "cells_in_the_ending": 1, "outer_planes_before_relaxing": "Ir, Ir at 2.2 Å", "note": "The lattice lengths are the unstrained crystal's, and the bare levels the strained film's.", "bare_work_function_eV": 5.54}, "fit": "13 cells of Ir(111) on 3 of PrB₆(111), with [13-4] along [1-21], in 88.8 Å² and 183 atoms; the film is strained by +3.7% and +3.7% in the plane and −1.6% along its normal", "values": {"work_of_separation_J_per_m2": 3.59, "shortest_distance_across_A": 2.12, "contact_potential_eV": 1.48}, "standard_errors": {}, "definitions": {"work_of_separation_J_per_m2": "The energy to part the interface into two relaxed slabs, with the film still strained.", "shortest_distance_across_A": "The shortest distance between an atom of the substrate and one of the film.", "contact_potential_eV": "The film's work function less the substrate's, on the bare faces that join."}, "search": ["the learned potential PET-MAD, with D3's dispersion, relaxed 32 placings, and has a work of separation of 3.39 J/m² for this one", "PrB₆ ends, before relaxing and in one cell of its face, in B₃, Pr at 0.5 Å, B₃ at 1.0 Å, B₃ at 2.4 Å", "the potential has no spin, and was given La in place of Pr"], "other_endings": [], "bonding": "shortest distance across 2.12 Å (Ir–B, the film's atom first); contacts within 1.17 times their covalent radii and 0.7 Å of both atoms' shortest: Ir–B 20.3 per nm² at 2.12–2.31 Å", "structure": {"cell_A": [[0.0, 10.129, 0.0], [-8.772, -5.064, 0.0], [0.0, 0.0, 38.4]], "symbols": "B B B Pr B B B B B B Pr B B B B B B Pr B B B B B B Pr B B B B B B Pr B B B B B B Pr B B B B B B Pr B B B B B B Pr B B B B B B Pr B B B B B B Pr B B B B B B Pr B B B B B B Pr B B B B B B Pr B B B B B B Pr B B B B B B Pr B B B Ir Ir Ir Ir Ir Ir Ir Ir Ir Ir Ir Ir Ir Ir Ir Ir Ir Ir Ir Ir Ir Ir Ir Ir Ir Ir Ir Ir Ir Ir Ir Ir Ir Ir Ir Ir Ir Ir Ir Ir Ir Ir Ir Ir Ir Ir Ir Ir Ir Ir Ir Ir Ir Ir Ir Ir Ir Ir Ir Ir Ir Ir Ir Ir Ir Ir Ir Ir Ir Ir Ir Ir Ir Ir Ir Ir Ir Ir", "substrate_atoms": 105, "positions_from_the_learned_potential_A": [[-0.81, 0.46, 7.62], [-2.92, 4.14, 7.61], [-5.04, 0.46, 7.61], [-5.86, 3.38, 8.02], [-2.06, 1.19, 8.35], [-2.92, 2.68, 8.35], [-3.78, 1.19, 8.35], [-3.79, 2.19, 9.83], [-2.92, 0.69, 9.83], [-2.06, 2.19, 9.83], [-5.85, -0.0, 10.39], [-4.97, 2.87, 10.8], [-5.85, 4.39, 10.81], [-6.73, 2.87, 10.81], [-6.72, 3.88, 12.25], [-5.85, 2.37, 12.25], [-4.97, 3.88, 12.25], [-2.92, 1.69, 12.76], [-7.9, 4.55, 13.22], [-5.85, 1.02, 13.23], [-3.8, 4.56, 13.23], [-0.87, 0.5, 14.66], [-2.92, 4.06, 14.66], [-4.98, 0.51, 14.66], [-5.85, 3.37, 15.38], [-2.04, 1.18, 15.65], [-2.92, 2.71, 15.65], [-3.81, 1.18, 15.65], [-3.81, 2.2, 17.08], [-2.93, 0.67, 17.08], [-2.05, 2.2, 17.08], [-5.96, -0.05, 17.43], [-4.9, 2.89, 18.2], [-5.73, 4.46, 18.21], [-6.75, 2.89, 18.25], [-3.73, 5.53, 7.62], [-5.84, -0.93, 7.61], [-7.96, 5.53, 7.61], [-0.01, 3.38, 8.02], [-4.99, 6.26, 8.35], [-5.85, -2.39, 8.35], [-6.71, -3.87, 8.35], [-6.72, -2.87, 9.83], [-5.85, 5.75, 9.83], [-4.98, -2.87, 9.83], [-8.77, 5.06, 10.39], [-7.89, -2.19, 10.8], [-0.0, 4.39, 10.81], [-0.88, 2.87, 10.81], [-0.87, 3.88, 12.25], [-8.77, -2.7, 12.25], [-7.9, -1.18, 12.25], [-5.85, 6.75, 12.76], [-2.04, 4.56, 13.23], [-0.0, 1.01, 13.23], [-6.73, -0.5, 13.22], [-3.79, 5.59, 14.64], [-5.87, -1.01, 14.64], [-7.89, 5.55, 14.64], [-8.76, -1.7, 15.37], [-4.96, 6.28, 15.62], [-5.89, -2.37, 15.62], [-6.7, 6.22, 15.62], [-6.74, -2.91, 17.07], [-5.8, 5.75, 17.07], [-5.0, -2.83, 17.07], [-8.67, 4.99, 17.43], [-7.9, -2.34, 18.21], [-8.75, -0.67, 18.25], [-0.9, 2.8, 18.2], [-6.65, 0.46, 7.62], [-8.77, 4.14, 7.61], [-2.12, 5.53, 7.61], [-2.93, -1.69, 8.02], [-7.91, 1.19, 8.35], [-8.77, 2.68, 8.35], [-0.86, 6.26, 8.35], [-0.87, 7.26, 9.83], [-0.0, 5.75, 9.83], [-7.91, 2.19, 9.83], [-2.92, 5.06, 10.39], [-2.05, 7.94, 10.8], [-2.93, -0.67, 10.81], [-3.8, -2.19, 10.81], [-3.8, -1.18, 12.25], [-2.92, 7.43, 12.25], [-2.05, -1.18, 12.25], [-8.77, 1.69, 12.76], [-4.98, -0.5, 13.23], [-2.92, 6.08, 13.22], [-0.88, -0.51, 13.23], [-6.74, 0.51, 14.65], [-0.0, 9.11, 14.65], [-2.04, 5.58, 14.65], [-2.92, 8.43, 15.37], [-7.91, 1.18, 15.65], [-8.76, 2.7, 15.65], [-0.88, 6.26, 15.65], [-0.89, 7.26, 17.12], [-8.77, 0.67, 17.11], [-7.89, 2.2, 17.11], [-2.91, 5.19, 17.43], [-2.05, 7.91, 18.25], [-2.98, -0.63, 18.2], [-3.93, -2.12, 18.21], [-4.05, 2.85, 30.79], [-2.47, 3.24, 28.68], [-3.6, 4.41, 26.51], [-4.08, 2.85, 24.32], [-2.53, 3.24, 22.16], [-4.11, 4.11, 19.84], [-6.07, 0.9, 30.79], [-4.5, 1.3, 28.68], [-5.62, 2.47, 26.51], [-6.05, 0.89, 24.3], [-4.46, 1.25, 22.16], [-5.66, 1.82, 19.86], [-3.37, 0.13, 30.79], [-1.8, 0.52, 28.68], [-2.92, 1.69, 26.51], [-3.35, 0.1, 24.32], [-1.77, 0.57, 22.16], [-2.92, 1.69, 20.04], [-8.09, -1.04, 30.79], [-6.52, -0.65, 28.68], [-7.65, 0.52, 26.51], [-8.09, -1.02, 24.32], [-6.51, -0.61, 22.11], [-7.89, 0.41, 19.95], [-5.39, -1.82, 30.79], [-3.82, -1.43, 28.68], [-4.95, -0.26, 26.51], [-5.39, -1.81, 24.31], [-3.78, -1.5, 22.19], [-4.43, -0.55, 19.84], [-2.7, 7.53, 30.79], [-1.12, 7.92, 28.68], [-2.25, -1.04, 26.51], [-2.68, 7.51, 24.32], [-1.11, 7.97, 22.17], [-1.68, -0.75, 19.86], [-1.35, 2.07, 30.79], [-8.55, -2.6, 28.68], [-0.9, 3.63, 26.51], [-1.34, 2.11, 24.32], [-8.51, -2.53, 22.19], [-1.44, 3.99, 19.86], [-7.42, -3.77, 30.79], [-5.85, 6.75, 28.68], [-6.97, -2.21, 26.51], [-7.43, -3.77, 24.31], [-5.85, 6.75, 22.18], [-6.74, -2.11, 19.98], [-4.72, 5.58, 30.79], [-3.15, 5.97, 28.68], [-4.27, 7.14, 26.51], [-4.71, 5.57, 24.31], [-3.12, 5.94, 22.12], [-4.3, 6.89, 19.98], [-2.02, 4.8, 30.79], [-0.45, 5.19, 28.68], [-1.57, 6.36, 26.51], [-2.05, 4.79, 24.3], [-0.5, 5.18, 22.17], [-1.55, 6.62, 19.95], [-0.67, 9.48, 30.79], [-7.87, 4.8, 28.68], [-0.22, 0.91, 26.51], [-0.67, 9.51, 24.3], [-7.91, 4.79, 22.12], [-0.23, 1.5, 19.84], [-6.74, 3.63, 30.79], [-5.17, 4.02, 28.68], [-6.3, 5.19, 26.51], [-6.77, 3.63, 24.32], [-5.25, 4.02, 22.19], [-6.5, 5.34, 19.99], [-8.77, 1.68, 30.79], [-7.2, 2.07, 28.68], [-8.32, 3.24, 26.51], [-8.77, 1.68, 24.31], [-7.16, 2.04, 22.17], [-8.11, 3.09, 19.95]], "relaxed_positions_A": [[-0.81, 0.46, 7.62], [-2.92, 4.14, 7.61], [-5.04, 0.46, 7.61], [-5.86, 3.38, 8.02], [-2.06, 1.19, 8.35], [-2.92, 2.68, 8.35], [-3.78, 1.19, 8.35], [-3.79, 2.19, 9.83], [-2.92, 0.69, 9.83], [-2.06, 2.19, 9.83], [-5.85, -0.0, 10.39], [-4.97, 2.87, 10.8], [-5.85, 4.39, 10.81], [-6.73, 2.87, 10.81], [-6.72, 3.88, 12.25], [-5.85, 2.37, 12.25], [-4.97, 3.88, 12.25], [-2.92, 1.69, 12.76], [-7.9, 4.55, 13.21], [-5.85, 1.02, 13.22], [-3.8, 4.56, 13.22], [-0.87, 0.5, 14.65], [-2.92, 4.05, 14.65], [-4.97, 0.5, 14.65], [-5.86, 3.38, 15.31], [-2.04, 1.18, 15.63], [-2.92, 2.7, 15.63], [-3.8, 1.18, 15.63], [-3.8, 2.2, 17.07], [-2.92, 0.66, 17.07], [-2.03, 2.2, 17.07], [-5.95, -0.04, 17.43], [-4.92, 2.87, 18.18], [-5.71, 4.44, 18.2], [-6.72, 2.86, 18.23], [-3.73, 5.53, 7.62], [-5.84, -0.93, 7.61], [-7.96, 5.53, 7.61], [-0.01, 3.38, 8.02], [-4.99, 6.26, 8.35], [-5.85, -2.39, 8.35], [-6.71, -3.87, 8.35], [-6.72, -2.87, 9.83], [-5.85, 5.75, 9.83], [-4.98, -2.87, 9.83], [-8.77, 5.06, 10.39], [-7.89, -2.19, 10.8], [-0.0, 4.39, 10.81], [-0.88, 2.87, 10.81], [-0.87, 3.88, 12.25], [-8.77, -2.7, 12.25], [-7.9, -1.18, 12.25], [-5.85, 6.75, 12.76], [-2.04, 4.56, 13.22], [0.0, 1.01, 13.22], [-6.73, -0.5, 13.21], [-3.79, 5.59, 14.65], [-5.87, -1.02, 14.64], [-7.88, 5.55, 14.64], [-8.74, -1.68, 15.3], [-4.94, 6.28, 15.63], [-5.89, -2.37, 15.63], [-6.7, 6.2, 15.63], [-6.75, -2.91, 17.08], [-5.8, 5.73, 17.09], [-4.98, -2.84, 17.09], [-8.69, 4.99, 17.44], [-7.91, -2.34, 18.2], [-8.77, -0.68, 18.22], [-0.89, 2.82, 18.18], [-6.65, 0.46, 7.62], [-8.77, 4.14, 7.61], [-2.12, 5.53, 7.61], [-2.93, -1.69, 8.02], [-7.91, 1.19, 8.35], [-8.77, 2.68, 8.35], [-0.86, 6.26, 8.35], [-0.87, 7.26, 9.83], [-0.0, 5.75, 9.83], [-7.91, 2.19, 9.83], [-2.92, 5.06, 10.39], [-2.05, 7.94, 10.8], [-2.93, -0.67, 10.81], [-3.8, -2.19, 10.81], [-3.8, -1.18, 12.25], [-2.92, 7.43, 12.25], [-2.05, -1.18, 12.25], [-8.77, 1.69, 12.76], [-4.97, -0.51, 13.22], [-2.92, 6.08, 13.21], [-0.88, -0.51, 13.22], [-6.74, 0.51, 14.65], [0.01, 9.1, 14.64], [-2.04, 5.58, 14.64], [-2.93, 8.41, 15.3], [-7.9, 1.16, 15.64], [-8.75, 2.7, 15.64], [-0.88, 6.26, 15.64], [-0.89, 7.26, 17.1], [-8.76, 0.65, 17.1], [-7.88, 2.2, 17.1], [-2.9, 5.17, 17.44], [-2.04, 7.93, 18.21], [-2.95, -0.64, 18.18], [-3.9, -2.12, 18.2], [-4.05, 2.86, 30.77], [-2.48, 3.25, 28.67], [-3.6, 4.42, 26.49], [-4.08, 2.86, 24.31], [-2.51, 3.24, 22.16], [-4.14, 4.07, 19.84], [-6.07, 0.92, 30.77], [-4.5, 1.31, 28.67], [-5.63, 2.48, 26.49], [-6.06, 0.9, 24.31], [-4.47, 1.28, 22.16], [-5.65, 1.78, 19.85], [-3.37, 0.14, 30.77], [-1.8, 0.53, 28.67], [-2.93, 1.7, 26.49], [-3.36, 0.12, 24.31], [-1.77, 0.57, 22.15], [-2.92, 1.69, 20.06], [-8.1, -1.03, 30.77], [-6.52, -0.64, 28.67], [-7.65, 0.53, 26.49], [-8.09, -1.0, 24.32], [-6.52, -0.6, 22.13], [-7.92, 0.41, 19.93], [-5.4, -1.81, 30.77], [-3.82, -1.42, 28.67], [-4.95, -0.25, 26.49], [-5.4, -1.8, 24.3], [-3.8, -1.51, 22.19], [-4.37, -0.56, 19.83], [-2.7, 7.54, 30.77], [-1.13, 7.93, 28.67], [-2.25, -1.03, 26.49], [-2.69, 7.52, 24.32], [-1.1, 7.98, 22.17], [-1.65, -0.73, 19.85], [-1.35, 2.08, 30.77], [-8.55, -2.59, 28.67], [-0.9, 3.64, 26.49], [-1.34, 2.11, 24.31], [-8.49, -2.53, 22.19], [-1.47, 3.99, 19.85], [-7.42, -3.76, 30.77], [-5.85, 6.76, 28.67], [-6.98, -2.2, 26.49], [-7.44, -3.76, 24.31], [-5.84, 6.75, 22.15], [-6.72, -2.09, 19.98], [-4.72, 5.59, 30.77], [-3.15, 5.98, 28.67], [-4.28, 7.15, 26.49], [-4.72, 5.58, 24.31], [-3.13, 5.95, 22.13], [-4.3, 6.86, 19.97], [-2.02, 4.81, 30.77], [-0.45, 5.2, 28.67], [-1.58, 6.37, 26.49], [-2.04, 4.8, 24.31], [-0.52, 5.2, 22.16], [-1.53, 6.65, 19.94], [-0.67, 9.49, 30.77], [-7.87, 4.81, 28.67], [-0.23, 0.92, 26.49], [-0.68, 9.51, 24.31], [-7.91, 4.8, 22.13], [-0.25, 1.55, 19.84], [-6.75, 3.64, 30.77], [-5.17, 4.03, 28.67], [-6.3, 5.2, 26.49], [-6.78, 3.63, 24.32], [-5.26, 4.06, 22.2], [-6.53, 5.35, 19.97], [-8.77, 1.69, 30.77], [-7.2, 2.09, 28.67], [-8.32, 3.26, 26.49], [-8.77, 1.7, 24.31], [-7.16, 2.04, 22.17], [-8.09, 3.06, 19.94]], "largest_force_eV_per_A": 0.048}, "run_times": ["structure search with the learned potential PET-MAD and D3 (183 atoms): 346 s on 16 vCPUs (AMD EPYC).", "r²SCAN+rVV10 relaxation of a slab in our DFT code, 3 runs (78 to 183 atoms): 87 to 683 s each on 16 vCPUs (Intel Xeon).", "r²SCAN+rVV10 single point of a slab in our DFT code (183 atoms): 191 s on 60 vCPUs (AMD EPYC).", "r²SCAN+rVV10 single point of a slab in our DFT code, 2 runs (78 to 105 atoms): 70 to 252 s each on 16 vCPUs (Intel Xeon)."]}